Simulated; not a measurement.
{"formula": "LaVSe4", "space_group": "P-1", "property": "band gap", "method": {"name": "HSE06, without phonons or spin–orbit coupling, but for the values that name the coupling", "program": "dft", "known_error": "We have no test on such crystals, and in our tests on other compounds of early transition metals HSE06 was usually wider than the measured gap, mostly an edge of absorption, by 0.4 to 1.0 eV."}, "notes": ["HSE06's band edges were sought on its k-mesh, at points where the ground state's bands lie at or near their edges, and where its own levels pointed to a narrower gap. So a place that symmetry doesn't fix is usually taken from those bands, and is only rough.", "Coordinates of k are in the reciprocal axes of the conventional cell."], "structure": {"cell": {"a": 6.881, "b": 7.057, "c": 7.202, "alpha": 88.35, "beta": 87.15, "gamma": 85.49}, "sites": [["La", "2i", 0.2221, 0.2154, 0.0696], ["V", "2i", 0.2439, 0.714, 0.2076], ["Se", "2i", 0.0257, 0.0889, 0.7276], ["Se", "2i", 0.237, 0.6246, 0.9059], ["Se", "2i", 0.2524, 0.4605, 0.3988], ["Se", "2i", 0.5088, 0.0973, 0.7462]], "relaxed_in": "r²SCAN+rVV10", "starting_structure": "a calculated one from the Open Quantum Materials Database"}, "values": {"band_gap_eV": 1.78, "gap_type": "indirect", "valence_top_at": "near k = (0, 0.31, 0.24)", "conduction_bottom_at": "zone-boundary point k = (0, 0, 0.5)", "least_direct_gap_eV": 1.87, "least_direct_gap_at": "near k = (0.01, 0.16, 0.29)", "band_gap_with_spin_orbit_eV": 1.77}, "ground_state": {"method": "r²SCAN+rVV10", "program": "dft", "energy_above_hull_meV_per_atom": 137, "band_gap_eV": 1.16, "magnetic_order": "none"}, "notes_on_the_results": {"notes": ["The gap with spin–orbit coupling is HSE06's, less the 0.01 eV that the coupling takes from the gap in r²SCAN on this structure."]}, "run_times": {"this_property": ["HSE06 single point with band energies (12 atoms, 48 k-points, bands at 6 k-points): 31 s on 32 vCPUs (AMD EPYC).", "r²SCAN single point (12 atoms, 36 k-points): 14 s on 4 vCPUs (AMD EPYC).", "r²SCAN single point (12 atoms, 120 k-points): 12 s on 16 vCPUs (AMD EPYC).", "r²SCAN single point with band energies, 2 runs (12 atoms, 36 k-points): 11 s (bands at 37 k-points) and 17 s (bands at 106 k-points) on 16 vCPUs (AMD EPYC).", "r²SCAN+SOC single point with band energies (12 atoms, 36 k-points, with a search for the band edges over many further k-points): 36 s on 16 vCPUs (AMD EPYC).", "Together these used 38 vCPU-minutes.", "Of these, the runs added for a study of the band edges with spin–orbit coupling (methods run: r²SCAN, r²SCAN+SOC) used 21 vCPU-minutes.", "A calculation may also rest on runs that weren't added for it."]}}